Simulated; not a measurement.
{"formula": "CsRbTiO3", "space_group": "C2/c", "property": "spin–orbit splittings at the band edges", "method": {"name": "r²SCAN with spin–orbit coupling", "program": "dft", "known_error": "In our tests on 11 semiconductors with no atom heavier than tellurium, r²SCAN's split-off energies were typically 5% under the measured ones (in Carrier and Wei, arXiv:cond-mat/0403409), while its gaps are usually too narrow, and its spin splittings have had only one test against measurement (Sakano et al., arXiv:1205.3005)."}, "notes": ["The bands, and so the gap, were made self-consistent with spin–orbit coupling, with no atom moved.", "The crystal has an inversion, which with time reversal keeps every level twofold, so no band's spins are split.", "Coordinates of k are in the reciprocal axes of the conventional cell.", "The remaining notes are on the crystal's structure and ground state.", "In a wide-gap oxide of Ti, V, Nb, Ta, Mo or W, the gap in r²SCAN is typically 0 to 15% below the measured edge of absorption, by our tests."], "values": {"r²SCAN_gap_without_the_coupling_eV": 4.21, "r²SCAN_gap_with_the_coupling_eV": 4.21, "valence_top_at": "Γ", "conduction_bottom_at": "near k = (0.23, 0.02, 0.15)", "valence_spin_splitting_meV": 0, "valence_spin_splitting_coefficient_α_eV_Å": 0, "conduction_spin_splitting_meV": 0, "conduction_spin_splitting_coefficient_α_eV_Å": 0}, "structure": {"cell": {"a": 6.567, "b": 12.661, "c": 5.633, "beta": 98.13}, "sites": [["Cs", "4e", 0, 0.2451, 0.25], ["Rb", "4e", 0, 0.588, 0.25], ["Ti", "4e", 0, 0.9557, 0.25], ["O", "4e", 0, 0.8154, 0.25], ["O", "8f", 0.1857, 0.023, 0.494]], "relaxed_in": "r²SCAN", "starting_structure": "a calculated one from the Alexandria database"}, "ground_state": {"method": "r²SCAN", "program": "dft", "energy_above_hull_meV_per_atom": 43, "magnetic_order": "none"}, "notes_on_the_results": {"notes": ["Without the coupling, neither edge is a threefold level that lies clear of the other bands, so no split-off energy is given."]}, "run_times": {"this_property": ["r²SCAN+SOC single point with band energies (12 atoms, 45 k-points, with a search for the band edges over many further k-points): 8 s on 16 vCPUs (AMD EPYC)."]}}